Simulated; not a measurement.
{"series": "Wet etching by HCl, with 3 further water molecules: M(OH)₃–OSi(OH)₃", "what_changes": "the element M", "about": "These values are gathered from the members' own records, and the series may have further members that aren't given here. A pair of members is compared in the methods that have both. The methods disagree on it if two put it in opposite orders, each by more than any stated margin, and it's otherwise too close to tell if one is within that margin. Signs are counted likewise. A percentage is null where the mean size is within the margin. Agreement between methods doesn't show that they're right.", "quantities": [{"quantity": "the free-energy barrier at 25 °C, in kJ/mol, as the largest rise from the separate reactants, their complex or an intermediate", "methods_and_checks": ["Each cluster is a free molecule, whose name gives the bond that breaks after a dash, or as atoms 1 and 2 of its SMILES, and one step's rate isn't a film's etch rate. The functionals' values are def2-TZVPD single points by PySCF 2.15.1, in SMD water unless another continuum is named, on B3LYP-D4's structures, which a learned potential proposed, and with B3LYP-D4's vibrations. Any CCSD(T) is Psi4 1.11's DLPNO, with MP2's correction to the basis limit and ωB97M-V's solvation. The separate reactants are the cluster alone, and the etchant with its waters, each at 1 mol/L but for water, which is pure. Every method's barrier is along the path whose top is the lowest found by ωB97M-V, though it may start from a minimum beside that path, and every method's highest free energy is on that same path, which needn't be the lowest by the other methods. These calculations missed their check against measurements. ωB97M-V's barriers are 13 kJ/mol (17%) off on average for molecules in water, and order 49 of 53 clearly different pairs rightly, but its differences are about as far off as the measured ones are large. Against films' etch rates it's 27 kJ/mol (30%) off for Si, Ge and their compounds, and 44 (54%) too low for metals' oxides. It orders only 24 of 35 clear pairs of films rightly, and wrongly makes nitride faster than silica in dilute HF, and Ge slower than Si in H₂O₂.", "The etchant's parts start together, and the cost of bringing them together from a dilute bath is left out.", {"for": ["Sn(OH)₃–OSi(OH)₃", "Ti(OH)₃–OSi(OH)₃", "Zr(OH)₃–OSi(OH)₃", "Hf(OH)₃–OSi(OH)₃"], "about": "A metal starts with at most four neighbours here, fewer than it has in many solids, and so may react far more easily than its film. Its levels include its uptake of water, which is taken to be fast, so they aren't like for like with a nonmetal's. It can take up only the case's own few waters, which it shares with any second metal, so it may still have too few."}], "members": [{"member": "Si(OH)₃–OSi(OH)₃", "note": "Associative. Its zero leaves out the coming together of Cl⁻ and H₃O⁺ from a dilute bath, whose free energy is +22 kJ/mol by ωB97M-V at 1 mol/L, from three waters round each.", "ωB97M-V": 79.6, "PBE0-D3(BJ)": 92.5, "r²SCAN-D4": 92.8, "LC-ωPBE-D3(BJ)": 82.5, "ωB97M-V in C-PCM": 76.5}, {"member": "Ge(OH)₃–OSi(OH)₃", "note": "Associative. Its zero leaves out the coming together of Cl⁻ and H₃O⁺ from a dilute bath, whose free energy is +22 kJ/mol by ωB97M-V at 1 mol/L, from three waters round each.", "ωB97M-V": 23.4, "PBE0-D3(BJ)": 30.0, "r²SCAN-D4": 29.0, "LC-ωPBE-D3(BJ)": 30.4, "ωB97M-V in C-PCM": 16.8}, {"member": "Sn(OH)₃–OSi(OH)₃", "note": "Binding first. Its zero leaves out the coming together of Cl⁻ and H₃O⁺ from a dilute bath, whose free energy is +22 kJ/mol by ωB97M-V at 1 mol/L, from three waters round each.", "ωB97M-V": 51.5, "PBE0-D3(BJ)": 43.6, "r²SCAN-D4": 45.8, "LC-ωPBE-D3(BJ)": 50.1, "ωB97M-V in C-PCM": 58.1}, {"member": "Ti(OH)₃–OSi(OH)₃", "note": "Binding first. Its zero leaves out the coming together of Cl⁻ and H₃O⁺ from a dilute bath, whose free energy is +22 kJ/mol by ωB97M-V at 1 mol/L, from three waters round each. Its record lists a doubt.", "ωB97M-V": 41.6, "PBE0-D3(BJ)": 38.0, "r²SCAN-D4": 40.2, "LC-ωPBE-D3(BJ)": 31.6, "ωB97M-V in C-PCM": 50.5}, {"member": "Zr(OH)₃–OSi(OH)₃", "note": "Binding first. Its zero leaves out the coming together of Cl⁻ and H₃O⁺ from a dilute bath, whose free energy is +22 kJ/mol by ωB97M-V at 1 mol/L, from three waters round each. Its record lists a doubt.", "ωB97M-V": 70.4, "PBE0-D3(BJ)": 60.2, "r²SCAN-D4": 62.5, "LC-ωPBE-D3(BJ)": 67.6, "ωB97M-V in C-PCM": 83.9}, {"member": "Hf(OH)₃–OSi(OH)₃", "note": "Binding first. Its zero leaves out the coming together of Cl⁻ and H₃O⁺ from a dilute bath, whose free energy is +22 kJ/mol by ωB97M-V at 1 mol/L, from three waters round each.", "ωB97M-V": 68.6, "PBE0-D3(BJ)": 72.2, "r²SCAN-D4": 66.3, "LC-ωPBE-D3(BJ)": 70.0, "ωB97M-V in C-PCM": 64.9}], "agreement": {"margin": 4.0, "all methods": {"on_each_member's_sign": {"agree": 6, "disagree": 0}, "on_each_pair's_order": {"agree": 12, "disagree": 2, "too_close_to_tell": 1}}, "PBE0-D3(BJ) against ωB97M-V": {"on_each_member's_sign": {"agree": 6, "disagree": 0}, "on_each_pair's_order": {"agree": 14, "disagree": 0, "too_close_to_tell": 1}, "mean_difference": 0.233, "mean_absolute_difference_as_percent_of_the_mean_size": 13.4, "mean_absolute_difference_in_changes_between_members_as_percent_of_their_mean_size": 43.2}, "r²SCAN-D4 against ωB97M-V": {"on_each_member's_sign": {"agree": 6, "disagree": 0}, "on_each_pair's_order": {"agree": 14, "disagree": 0, "too_close_to_tell": 1}, "mean_difference": 0.25, "mean_absolute_difference_as_percent_of_the_mean_size": 10.8, "mean_absolute_difference_in_changes_between_members_as_percent_of_their_mean_size": 36.5}, "LC-ωPBE-D3(BJ) against ωB97M-V": {"on_each_member's_sign": {"agree": 6, "disagree": 0}, "on_each_pair's_order": {"agree": 13, "disagree": 0, "too_close_to_tell": 2}, "mean_difference": -0.483, "mean_absolute_difference_as_percent_of_the_mean_size": 7.6, "mean_absolute_difference_in_changes_between_members_as_percent_of_their_mean_size": 27.3}, "ωB97M-V in C-PCM against ωB97M-V": {"on_each_member's_sign": {"agree": 6, "disagree": 0}, "on_each_pair's_order": {"agree": 13, "disagree": 1, "too_close_to_tell": 1}, "mean_difference": 2.6, "mean_absolute_difference_as_percent_of_the_mean_size": 12.7, "mean_absolute_difference_in_changes_between_members_as_percent_of_their_mean_size": 38.5}}}, {"quantity": "the path's highest free energy above the separate reactants at 25 °C, in kJ/mol", "methods_and_checks": ["Each cluster is a free molecule, whose name gives the bond that breaks after a dash, or as atoms 1 and 2 of its SMILES, and one step's rate isn't a film's etch rate. The functionals' values are def2-TZVPD single points by PySCF 2.15.1, in SMD water unless another continuum is named, on B3LYP-D4's structures, which a learned potential proposed, and with B3LYP-D4's vibrations. Any CCSD(T) is Psi4 1.11's DLPNO, with MP2's correction to the basis limit and ωB97M-V's solvation. The separate reactants are the cluster alone, and the etchant with its waters, each at 1 mol/L but for water, which is pure. Every method's barrier is along the path whose top is the lowest found by ωB97M-V, though it may start from a minimum beside that path, and every method's highest free energy is on that same path, which needn't be the lowest by the other methods. These calculations missed their check against measurements. ωB97M-V's barriers are 13 kJ/mol (17%) off on average for molecules in water, and order 49 of 53 clearly different pairs rightly, but its differences are about as far off as the measured ones are large. Against films' etch rates it's 27 kJ/mol (30%) off for Si, Ge and their compounds, and 44 (54%) too low for metals' oxides. It orders only 24 of 35 clear pairs of films rightly, and wrongly makes nitride faster than silica in dilute HF, and Ge slower than Si in H₂O₂.", "The etchant's parts start together, and the cost of bringing them together from a dilute bath is left out.", {"for": ["Sn(OH)₃–OSi(OH)₃", "Ti(OH)₃–OSi(OH)₃", "Zr(OH)₃–OSi(OH)₃", "Hf(OH)₃–OSi(OH)₃"], "about": "A metal starts with at most four neighbours here, fewer than it has in many solids, and so may react far more easily than its film. Its levels include its uptake of water, which is taken to be fast, so they aren't like for like with a nonmetal's. It can take up only the case's own few waters, which it shares with any second metal, so it may still have too few."}], "members": [{"member": "Si(OH)₃–OSi(OH)₃", "ωB97M-V": 78.3, "PBE0-D3(BJ)": 84.0, "r²SCAN-D4": 85.4, "LC-ωPBE-D3(BJ)": 81.6, "ωB97M-V in C-PCM": 75.8}, {"member": "Ge(OH)₃–OSi(OH)₃", "ωB97M-V": 23.4, "PBE0-D3(BJ)": 27.7, "r²SCAN-D4": 26.9, "LC-ωPBE-D3(BJ)": 30.4, "ωB97M-V in C-PCM": 16.8}, {"member": "Sn(OH)₃–OSi(OH)₃", "ωB97M-V": -33.3, "PBE0-D3(BJ)": -25.7, "r²SCAN-D4": -33.2, "LC-ωPBE-D3(BJ)": -27.6, "ωB97M-V in C-PCM": -39.2}, {"member": "Ti(OH)₃–OSi(OH)₃", "ωB97M-V": 3.2, "PBE0-D3(BJ)": 14.1, "r²SCAN-D4": 8.2, "LC-ωPBE-D3(BJ)": 2.3, "ωB97M-V in C-PCM": 6.7}, {"member": "Zr(OH)₃–OSi(OH)₃", "ωB97M-V": -9.9, "PBE0-D3(BJ)": -3.8, "r²SCAN-D4": -9.3, "LC-ωPBE-D3(BJ)": -6.1, "ωB97M-V in C-PCM": -25.4}, {"member": "Hf(OH)₃–OSi(OH)₃", "ωB97M-V": -22.7, "PBE0-D3(BJ)": -1.9, "r²SCAN-D4": -15.2, "LC-ωPBE-D3(BJ)": -14.7, "ωB97M-V in C-PCM": -45.3}], "agreement": {"margin": 4.0, "all methods": {"on_each_member's_sign": {"agree": 3, "disagree": 0, "too_close_to_tell": 3}, "on_each_pair's_order": {"agree": 13, "disagree": 1, "too_close_to_tell": 1}}, "PBE0-D3(BJ) against ωB97M-V": {"on_each_member's_sign": {"agree": 3, "disagree": 0, "too_close_to_tell": 3}, "on_each_pair's_order": {"agree": 14, "disagree": 0, "too_close_to_tell": 1}, "mean_difference": 9.23, "mean_absolute_difference_as_percent_of_the_mean_size": 32.4, "mean_absolute_difference_in_changes_between_members_as_percent_of_their_mean_size": 14.0}, "r²SCAN-D4 against ωB97M-V": {"on_each_member's_sign": {"agree": 5, "disagree": 0, "too_close_to_tell": 1}, "on_each_pair's_order": {"agree": 15, "disagree": 0}, "mean_difference": 3.97, "mean_absolute_difference_as_percent_of_the_mean_size": 13.9, "mean_absolute_difference_in_changes_between_members_as_percent_of_their_mean_size": 8.2}, "LC-ωPBE-D3(BJ) against ωB97M-V": {"on_each_member's_sign": {"agree": 5, "disagree": 0, "too_close_to_tell": 1}, "on_each_pair's_order": {"agree": 15, "disagree": 0}, "mean_difference": 4.48, "mean_absolute_difference_as_percent_of_the_mean_size": 16.8, "mean_absolute_difference_in_changes_between_members_as_percent_of_their_mean_size": 8.1}, "ωB97M-V in C-PCM against ωB97M-V": {"on_each_member's_sign": {"agree": 5, "disagree": 0, "too_close_to_tell": 1}, "on_each_pair's_order": {"agree": 14, "disagree": 1}, "mean_difference": -8.27, "mean_absolute_difference_as_percent_of_the_mean_size": 33.1, "mean_absolute_difference_in_changes_between_members_as_percent_of_their_mean_size": 24.0}}}, {"quantity": "the free energy of the whole reaction with the neutral reagent, between separate molecules with no explicit water at 25 °C, in kJ/mol", "methods_and_checks": ["Each cluster is a free molecule, whose name gives the bond that breaks after a dash, or as atoms 1 and 2 of its SMILES, and one step's rate isn't a film's etch rate. The functionals' values are def2-TZVPD single points by PySCF 2.15.1, in SMD water unless another continuum is named, on B3LYP-D4's structures, which a learned potential proposed, and with B3LYP-D4's vibrations. Any CCSD(T) is Psi4 1.11's DLPNO, with MP2's correction to the basis limit and ωB97M-V's solvation. The separate reactants are the cluster alone, and the etchant with its waters, each at 1 mol/L but for water, which is pure.", "Against eight measured equilibria, ωB97M-V's net reactions are 28 kJ/mol (109%) too favourable for the four in which HF replaces a borate's OH, and 6 (47%) off on average for the rest."], "members": [{"member": "Si(OH)₃–OSi(OH)₃", "ωB97M-V": 9.8, "PBE0-D3(BJ)": 4.8, "r²SCAN-D4": 8.6, "LC-ωPBE-D3(BJ)": 9.8, "CCSD(T)": 12.0, "ωB97M-V in C-PCM": 16.2}, {"member": "Ge(OH)₃–OSi(OH)₃", "ωB97M-V": -30.9, "PBE0-D3(BJ)": -35.6, "r²SCAN-D4": -32.8, "LC-ωPBE-D3(BJ)": -28.2, "CCSD(T)": -29.3, "ωB97M-V in C-PCM": -22.0}, {"member": "Sn(OH)₃–OSi(OH)₃", "ωB97M-V": -60.1, "PBE0-D3(BJ)": -64.6, "r²SCAN-D4": -61.8, "LC-ωPBE-D3(BJ)": -56.2, "CCSD(T)": -58.1, "ωB97M-V in C-PCM": -55.4}, {"member": "Ti(OH)₃–OSi(OH)₃", "ωB97M-V": -31.2, "PBE0-D3(BJ)": -33.8, "r²SCAN-D4": -33.5, "LC-ωPBE-D3(BJ)": -28.0, "CCSD(T)": -31.6, "ωB97M-V in C-PCM": -26.6}, {"member": "Zr(OH)₃–OSi(OH)₃", "ωB97M-V": -28.1, "PBE0-D3(BJ)": -32.3, "r²SCAN-D4": -32.3, "LC-ωPBE-D3(BJ)": -24.3, "CCSD(T)": -29.2, "ωB97M-V in C-PCM": -26.6}, {"member": "Hf(OH)₃–OSi(OH)₃", "ωB97M-V": -26.4, "PBE0-D3(BJ)": -30.5, "r²SCAN-D4": -30.2, "LC-ωPBE-D3(BJ)": -23.2, "CCSD(T)": -24.2, "ωB97M-V in C-PCM": -25.7}], "agreement": {"margin": 4.0, "all methods": {"on_each_member's_sign": {"agree": 6, "disagree": 0}, "on_each_pair's_order": {"agree": 9, "disagree": 0, "too_close_to_tell": 6}}, "PBE0-D3(BJ) against ωB97M-V": {"on_each_member's_sign": {"agree": 6, "disagree": 0}, "on_each_pair's_order": {"agree": 10, "disagree": 0, "too_close_to_tell": 5}, "mean_difference": -4.18, "mean_absolute_difference_as_percent_of_the_mean_size": 13.5, "mean_absolute_difference_in_changes_between_members_as_percent_of_their_mean_size": 3.8}, "r²SCAN-D4 against ωB97M-V": {"on_each_member's_sign": {"agree": 6, "disagree": 0}, "on_each_pair's_order": {"agree": 9, "disagree": 0, "too_close_to_tell": 6}, "mean_difference": -2.52, "mean_absolute_difference_as_percent_of_the_mean_size": 8.1, "mean_absolute_difference_in_changes_between_members_as_percent_of_their_mean_size": 5.9}, "LC-ωPBE-D3(BJ) against ωB97M-V": {"on_each_member's_sign": {"agree": 6, "disagree": 0}, "on_each_pair's_order": {"agree": 11, "disagree": 0, "too_close_to_tell": 4}, "mean_difference": 2.8, "mean_absolute_difference_as_percent_of_the_mean_size": 9.0, "mean_absolute_difference_in_changes_between_members_as_percent_of_their_mean_size": 6.2}, "CCSD(T) against ωB97M-V": {"on_each_member's_sign": {"agree": 6, "disagree": 0}, "on_each_pair's_order": {"agree": 11, "disagree": 0, "too_close_to_tell": 4}, "mean_difference": 1.08, "mean_absolute_difference_as_percent_of_the_mean_size": 5.1, "mean_absolute_difference_in_changes_between_members_as_percent_of_their_mean_size": 6.7}, "ωB97M-V in C-PCM against ωB97M-V": {"on_each_member's_sign": {"agree": 6, "disagree": 0}, "on_each_pair's_order": {"agree": 9, "disagree": 0, "too_close_to_tell": 6}, "mean_difference": 4.47, "mean_absolute_difference_as_percent_of_the_mean_size": 14.4, "mean_absolute_difference_in_changes_between_members_as_percent_of_their_mean_size": 15.2}}}]}